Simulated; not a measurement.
{"formula": "KMgVCl6", "space_group": "C2/c", "property": "relaxed structure and formation energy", "method": {"name": "r²SCAN+U+rVV10 (U = 1 eV on V)", "program": "dft", "known_error": "On oxides and halides with a U in our tests, it missed measured formation enthalpies by 0.03 eV per atom and volumes by 2% on average. Its competing phases and elements may have used any of our builds. Put on one zero, their energies agreed within 0.13 meV per atom in nine of ten, but about one magnetic run in fifty ended in another state."}, "notes": ["A learned potential took the relaxation's first steps, and DFT finished it. No distortion of lower symmetry was looked for, except any that an order of spins or orbitals brings, so the crystal may be unstable against one.", "The hull is built from a list of measured and predicted phases of these elements, in the same method. Most of those were relaxed by a learned potential and then loosely by DFT, which in a few left the potential's cell as it was.", "The energies of the metals with a U, and of O₂, F₂ and Cl₂, each have a shift that is fitted to measured formation enthalpies.", "A label such as Cl1 counts that element's sites, in the structure's order.", "The crystal's structure is within 0.1 Å of space group P-31c.", "The formation energy is relative to bcc K, hcp Mg, V's fitted energy and Cl₂'s fitted energy.", "Our list of phases has no other structure of this formula, so none was compared.", "In our tests on five chlorides and bromides, the gap in r²SCAN with a U was up to 1.5 eV too narrow.", "r²SCAN+U+rVV10 can choose the wrong magnetic order, or give one to a crystal that really has none.", "With a U, an order of the d orbitals can distort a crystal far more than it really does."], "caution": "Some of these results are doubtful; see the notes after them.", "values": {"formation_energy_eV_per_atom": -1.894, "energy_above_hull_meV_per_atom": 8, "band_gap_eV": 1.55, "gap_is_direct": false, "least_direct_gap_eV": 1.57, "density_g_per_cm3": 2.31, "volume_Å3_per_atom": 26.12, "magnetic_order": "ferromagnetic", "kind_of_order_is_decided_in_this_method": false, "net_moment_μB_per_formula_unit": 2.0, "dimensions_of_bonding": 3, "is_polar": false, "nearest_neighbours_Å": {"V–Cl": 2.38, "Mg–Cl": 2.48, "K–Cl": 3.07}, "neighbours": {"K": "6 Cl (2 at 3.07 and 4 at 3.08 Å) [KCl₆ octahedron, angles 82 to 98°]", "Mg": "6 Cl (2 at 2.48, 2 at 2.49 and 2 at 2.50 Å) [MgCl₆ octahedron, angles 81 to 97°]", "V": "6 Cl (2 at 2.38 and 4 at 2.40 Å) [VCl₆ octahedron, angles 84 to 97°]", "Cl1": "1 V at 2.40 Å, 1 Mg at 2.48 Å and 1 K at 3.08 Å", "Cl2": "1 V at 2.38 Å, 1 Mg at 2.50 Å and 1 K at 3.08 Å", "Cl3": "1 V at 2.40 Å, 1 Mg at 2.49 Å and 1 K at 3.07 Å"}, "shortest_distances_of_other_pairs_Å": {"Mg–V": 3.66}, "lowest_mixture_of_other_formulas": [{"formula": "KMgCl3", "space_group": "Pnma", "share_of_atoms": 0.556, "formation_energy_eV_per_atom": -2.224, "structure_is_from": "Alexandria"}, {"formula": "VCl3", "space_group": "P-1", "share_of_atoms": 0.444, "formation_energy_eV_per_atom": -1.498, "structure_is_from": "the Materials Project"}], "energy_above_that_mixture_meV_per_atom": 8}, "structure": {"cell": {"a": 6.341, "b": 10.983, "c": 13.501, "beta": 90.38}, "sites": [["K", "4a", 0, 0, 0], ["Mg", "4e", 0, 0.3336, 0.25], ["V", "4e", 0, 0.6677, 0.25], ["Cl", "8f", 0.1254, 0.4945, 0.8542], ["Cl", "8f", 0.1766, 0.1881, 0.853], ["Cl", "8f", 0.1921, 0.1811, 0.3523]], "relaxed_in": "r²SCAN+U+rVV10 (U = 1 eV on V)", "before_relaxation": {"source": "a calculated one from the Alexandria database", "space_group": "P-31c", "cell": {"a": 6.42, "c": 14.005}, "sites": [["K", "2b", 0, 0, 0], ["Mg", "2c", "1/3", "2/3", 0.25], ["V", "2d", "2/3", "1/3", 0.25], ["Cl", "12i", 0.0138, 0.3784, 0.6509]]}}, "notes_on_the_results": {"notes": ["The lowest orders that were compared lie within 1 meV per magnetic atom of each other, so in this method the crystal would order only below about 10 K, if at all, unless other pairs of spins couple more strongly.", "The crystal's relaxation began in space group P-31c with 18 atoms in the primitive cell, and didn't keep that symmetry.", "Through its 6 Cl, Mg shares edges with 3 V. Through its 6 Cl, V shares edges with 3 Mg. That count leaves out K.", "The magnetic order is undecided, since the lowest states are too close to rank with confidence.", "Occupations of the d shells' natural orbitals, out of 1 for each spin, with U = 1 eV on V: V, majority 0.99 × 2, 0.29, 0.28, 0.13 and minority 0.23 × 2, 0.09, 0.07, 0.06.", "The electrons with a U may settle in several states, and this is the lowest that a search found in this cell. The orbitals with a U have less symmetry than the starting structure, and the atoms were free to follow.", "The band gap is indirect, from the zone-boundary point k = (0.5, 0.5, −0.5) to the zone-boundary point k = (0, 1, 0). Both edges of the gap belong to the majority spin. The least direct gap within one spin lies at a point near k = (0.03, 1, −0.35). Here k is in the reciprocal axes of the conventional cell."]}, "run_times": {"relaxation_and_ground_state": ["The learned potential PET-OMat, first guess at the structure, which DFT may not use (18 atoms): 5 s on 4 vCPUs (AMD EPYC).", "r²SCAN+U+rVV10 single point (18 atoms, 32 k-points, spin-polarised): 81 s on 4 vCPUs (Intel Xeon).", "r²SCAN+U+rVV10 search for the lowest filling of the orbitals, 3 runs (18 atoms, spin-polarised, light settings): from 31 s to 6.5 min (both of those: 9 k-points) on 4 vCPUs (Intel Xeon), summing to 13 min.", "r²SCAN+U+rVV10 single point, 12 runs (18 atoms): from 13 s (18 k-points, light settings) to 63 s (32 k-points, spin-polarised) on 4 vCPUs (Intel Xeon), summing to 6.0 min.", "r²SCAN+U+rVV10 single point, 10 runs (spin-polarised): from 6 s (36 atoms, 8 k-points, light settings) to 19 s (36 atoms, 12 k-points, light settings) on 16 vCPUs, summing to 1.8 min.", "r²SCAN+U+rVV10 relaxation, 5 runs (18 atoms, spin-polarised): from 18 s to 82 s (both of those: 108 k-points, 2 steps) on 16 vCPUs, summing to 3.3 min.", "r²SCAN+U+rVV10 single point with band energies, 3 runs (18 atoms, 108 k-points, spin-polarised): from 12 s (bands at 34 k-points) to 44 s (bands at 50 k-points) on 16 vCPUs, summing to 89 s.", "Together these used 3.1 vCPU-hours."]}}